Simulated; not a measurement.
{"formula": "Ba6ZrS8", "space_group": "Fm-3m", "property": "large polarons", "method": {"name": "r²SCAN+rVV10, by Fröhlich's model and Feynman's solution of it, from the band masses, the Born charges and the vibrations at Γ, with the response to a field in r²SCAN", "program": "dft", "known_error": "In our tests on six simple semiconductors and halides, the electrons' coupling lay within 20% of the value that follows from measurements in five (listed by Devreese, arXiv:cond-mat/0004497) and was half of it in CuCl (whose measured phonon we took from memory), and holes, edges of d or f bands and compounds of Pb, Bi or Po weren't tested."}, "notes": ["Masses are in electron masses, at the polar phonons' energy from each band edge, and α is the Fröhlich coupling. The model leaves out short-range forces, which can trap a carrier whatever its α.", "The remaining notes are on the crystal's structure and ground state.", "The gap in r²SCAN+rVV10 is typically 20 to 30% too narrow, by our tests."], "values": {"electron_frohlich_coupling": 2.44, "electron_polaron_binding_meV": 83, "electron_polaron_mass_m_e": 1.2, "hole_frohlich_coupling": null, "hole_polaron_binding_meV": null, "hole_polaron_mass_m_e": null, "mean_longitudinal_polar_phonon_meV": 33}, "structure": {"cell": {"a": 12.519}, "sites": [["Ba", "24d", 0, 0.25, 0.25], ["Zr", "4a", 0, 0, 0], ["S", "8c", 0.25, 0.25, 0.25], ["S", "24e", 0.2103, 0, 0]], "relaxed_in": "r²SCAN+rVV10", "starting_structure": "a calculated one, made by putting other elements into a structure from the Materials Project or the Crystallography Open Database and relaxing it with the learned potential PET-OMat"}, "ground_state": {"method": "r²SCAN+rVV10", "program": "dft", "energy_above_hull_meV_per_atom": 46, "magnetic_order": "none"}, "notes_on_the_results": {"notes": ["ε∞ is 4.45 and ε₀ is 12.6, and 1/ε∞ − 1/ε₀, as a mean over directions, is 0.145. The longitudinal polar modes that screen most lie between 18 and 35 meV.", "Electrons, at Γ: the conductivity mass is 0.70, and α uses ⟨√m⟩² = 0.67, over 3 bands. Summed over the polar modes, α is 2.44, and with a mean phonon of 33 meV the length √(ħ/2mω) is 13.2 Å. The polaron is bound by 82.6 meV, and its mass is 1.2. The bands' mixing, which is left out, would make the polaron heavier. By direction and band, the masses run from about 0.46 to 1.6 or more, so one mass stands for them only roughly.", "Holes, at Γ: the conductivity mass is 1.7, and α uses ⟨√m⟩² = 1.3, over 3 bands. Summed over the polar modes, α is 3.46, and with a mean phonon of 33 meV the length √(ħ/2mω) is 9.3 Å. The polaron is bound by 119 meV, and its mass is 3.6. The bands' mixing, which is left out, would make the polaron heavier. By direction and band, the masses run from about 0.41 to 2.3 or more, so one mass stands for them only roughly. None of these numbers for the holes counts as a value, since in r²SCAN+rVV10 another valley at X, or a flat stretch of the band, lies within 0.05 eV of their edge, and the model leaves that out."]}, "run_times": {"this_property": ["r²SCAN+rVV10 finite-difference Γ-point phonons with their ground state (15 atoms, 3×3×3 k-mesh): 23 s on 16 vCPUs (AMD EPYC).", "r²SCAN DFPT permittivity and Born charges with their ground state (15 atoms, 3×3×3 k-mesh, further k-points of its own for the field's response): 12 s on 16 vCPUs (AMD EPYC).", "r²SCAN+rVV10 single point with band energies (15 atoms, 3×3×3 k-mesh, bands at 49 k-points): 9 s on 16 vCPUs (AMD EPYC).", "r²SCAN+rVV10 single point with band energies, 2 runs (15 atoms, 3×3×3 k-mesh, bands at 3 k-points): 7 to 12 s each on 4 vCPUs (AMD EPYC).", "Together these used 13 vCPU-minutes."]}}